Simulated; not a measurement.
{"formula": "Ca3FeAlZr2SiO12", "space_group": "I-42d", "property": "refractive index and optical absorption", "method": {"name": "r²SCAN+U by independent particles, moved to HSE06's gap, without excitons, local fields, phonons or spin–orbit coupling", "program": "dft", "known_error": "We have no test on magnets, and in our tests on 54 other crystals with direct gaps over 1.2 eV, it missed the refractive index measured below the gap by 3% on average."}, "notes": ["In a magnet one shift for all transitions is crude, and those within an ion's own shell, which colour many such crystals, are missing.", "The onsets share the error of HSE06's gap. In our tests on 44 magnetic insulators of 3d metals, HSE06 missed the measured gap, mostly an edge of absorption, by 0.7 eV on average, and was usually too wide.", "Coordinates of k are in the reciprocal axes of the conventional cell.", "The remaining notes are on the crystal's structure and ground state.", "In our tests on oxides, the gap in r²SCAN with a U missed measured ones by 0.5 eV on average, and was about as often too wide as too narrow.", "r²SCAN+U can choose the wrong magnetic order, or give one to a crystal that really has none."], "values": {"refractive_index_at_long_wavelengths": 1.87, "electronic_permittivity": 3.5, "refractive_index_at_589_nm": 1.9, "birefringence_at_long_wavelengths": 0.005, "birefringence_at_589_nm": 0.005, "abbe_number": 39, "onset_of_direct_absorption_at_1_per_μm_eV": 4.57, "onset_above_band_gap_eV": 0.11, "onset_of_direct_absorption_at_10_per_μm_eV": 5.13, "direct_absorption_at_589_nm_per_μm": 0, "efficiency_of_an_ideal_solar_cell_0.5_μm_thick_by_direct_absorption_percent": 0.0}, "structure": {"cell": {"a": 12.604, "c": 12.425}, "sites": [["Ca", "8c", 0, 0, 0.2501], ["Ca", "8d", 0.123, 0.25, 0.125], ["Ca", "8d", 0.6264, 0.25, 0.125], ["Fe", "8d", 0.3744, 0.25, 0.125], ["Al", "8d", 0.8746, 0.25, 0.125], ["Zr", "16e", -0.0004, 0.248, 0.8752], ["Si", "4a", 0, 0, 0], ["Si", "4b", 0, 0, 0.5], ["O", "16e", 0.0266, 0.1893, 0.721], ["O", "16e", 0.0342, 0.6981, 0.029], ["O", "16e", 0.0427, 0.0938, 0.4192], ["O", "16e", 0.0478, 0.5903, 0.3317], ["O", "16e", 0.153, 0.7252, 0.8196], ["O", "16e", 0.1531, 0.2161, 0.923]], "relaxed_in": "r²SCAN+U (U = 2.5 eV on Fe)", "starting_structure": "a calculated one from the Materials Project"}, "ground_state": {"method": "r²SCAN+U", "program": "dft", "energy_above_hull_meV_per_atom": 0, "magnetic_order": "antiferromagnetic"}, "notes_on_the_results": {"notes": ["Every transition is moved up by 1.13 eV, which makes the least direct gap 4.46 eV, as in HSE06. That is also its band gap.", "The transition across r²SCAN+U's least direct gap, at the zone-boundary point k = (1, 0, 0), is forbidden or nearly so: its Kane energy 2|p|²/m is under 0.01 eV. The first transition at that point whose mean Kane energy is 1 eV or more lies 2.98 eV higher.", "The polarisations' onsets lie close together: their spread, from where one reaches 1 per μm to where all do, is 0.07 eV.", "Up to 11 eV, the mean ε₂, smoothed by 0.1 eV, has peaks of 1.3 at 5.6 eV and 4.6 at 7.7 eV."]}, "run_times": {"this_property": ["HSE06 single point with band energies (80 atoms, 4 k-points, bands at 2 k-points, spin-polarised): 1.8 min on 32 vCPUs (AMD EPYC).", "r²SCAN+U single point with independent-particle optics (80 atoms, 45 k-points, 637 bands, k·p interpolation between the k-points, spin-polarised): 8.1 min on 16 vCPUs (AMD EPYC).", "r²SCAN+U single point with independent-particle optics (80 atoms, 45 k-points, 1 k-point for the optics, 239 empty bands, spin-polarised): 7.3 min on 16 vCPUs (AMD EPYC).", "Together these used 5.1 vCPU-hours."]}}